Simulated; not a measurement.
{"formula": "Sc2ZnAs", "space_group": "Amm2", "property": "plasma frequency and Fermi velocity", "method": {"name": "r²SCAN", "program": "The DFT code and BoltzTraP2 26.3.1", "known_error": "In our tests on 28 metals, its plasma frequencies missed the measured ones by 13% in the median and were mostly too high, most of all in the magnets Fe and FeSn, at 1.7 and 2.6 times the measured."}, "notes": ["BoltzTraP2 interpolated the bands from 440 irreducible k-points. The sums over the Fermi surface are at 300 K, without spin–orbit coupling. The plasma frequency is Drude's, unscreened. All electrons are taken to have one mean free path λ, which isn't calculated. Correlations that make electrons heavier are left out."], "values": {"plasma_frequency_eV": 3.34, "rms_fermi_velocity_1e5_m_per_s": 3.66, "resistivity_times_mean_free_path_1e-16_ohm_m2": 16.6, "lowest_plasma_frequency_eV": 2.46, "highest_plasma_frequency_eV": 4.34, "resistivity_times_mean_free_path_along_best_axis_1e-16_ohm_m2": 9.81, "resistivity_times_mean_free_path_along_worst_axis_1e-16_ohm_m2": 28.8}, "structure": {"cell": {"a": 3.807, "b": 3.917, "c": 10.177}, "sites": [["Sc", "2a", 0, 0, 0], ["Sc", "2b", 0.5, 0, 0.2833], ["Zn", "2a", 0, 0, 0.7293], ["As", "2b", 0.5, 0, 0.5583]], "relaxed_in": "r²SCAN", "starting_structure": "a calculated one from the Alexandria database"}, "ground_state": {"method": "r²SCAN", "program": "dft", "energy_above_hull_meV_per_atom": 102, "magnetic_order": "none"}, "notes_on_the_results": {"notes": ["The plasma frequency is 4.34 eV along a, 2.93 along c and 2.46 along b, with a root mean square of 3.34. On their own k-mesh, these sums have 0.60 states per eV and atom at the Fermi level.", "The resistivity times λ is 9.81 × 10⁻¹⁶ Ω m² along a, 22.4 along c and 28.8 along b, with a harmonic mean of 16.6."]}, "run_times": {"this_property": ["r²SCAN single point with band energies, 3 runs (4 atoms, 576 k-points): from 8 s (bands at 168 k-points) to 37 s (bands at 320 k-points) on 4 vCPUs, summing to 57 s.", "BoltzTraP2, band interpolation and Boltzmann transport, 2 runs (4 atoms, 3 bands): 3 s (168 irreducible k-points) and 4 s (440 irreducible k-points) on 4 vCPUs (AMD EPYC).", "Together these used 4.3 vCPU-minutes."]}}